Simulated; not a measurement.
{"formula": "LaY3Pd2", "space_group": "Pmc2_1", "property": "electric field gradients and quadrupole couplings", "method": {"name": "r²SCAN", "program": "our DFT code", "known_error": "In our tests on 74 crystals, 83 quadrupole couplings of various elements lay typically 10% from the measured ones, and within 25% four times in five, though small ones can be far off."}, "notes": ["The gradients are for atoms at rest. Vzz is the tensor's principal value of largest size. A coupling is the size of eQVzz/h, for the isotope's tabulated quadrupole moment Q (Stone, IAEA, INDC(NDS)-0833, 2021). A site's number counts its element's sites in the structure's order."], "caution": "Some of these results are doubtful; see the notes after them.", "structure": {"cell": {"a": 5.002, "b": 8.863, "c": 7.166}, "sites": [["La", "2a", 0, 0.0825, 0], ["Y", "2a", 0, 0.3408, 0.3722], ["Y", "2b", 0.5, 0.1707, 0.6509], ["Y", "2b", 0.5, 0.4257, 0.0285], ["Pd", "2a", 0, 0.3412, 0.77], ["Pd", "2b", 0.5, 0.1689, 0.2609]], "relaxed_in": "r²SCAN", "starting_structure": "a calculated one from the Alexandria database"}, "values": {"sites": {"La": {"Vzz_1e21_V_per_m2": 6.39, "asymmetry": 0.62, "Vzz_axis": "at 17° to its shortest bond (to Pd)", "isotope": "139La", "quadrupole_coupling_size_MHz": 31.8, "highest_NQR_line_MHz": 6.55}, "Y1": {"Vzz_1e21_V_per_m2": 3.14, "asymmetry": 0.34}, "Y2": {"Vzz_1e21_V_per_m2": -3.81, "asymmetry": 0.15}, "Y3": {"Vzz_1e21_V_per_m2": -2.34, "asymmetry": 0.59}, "Pd1": {"Vzz_1e21_V_per_m2": 11.2, "asymmetry": 0.55, "isotope": "105Pd", "quadrupole_coupling_size_MHz": 179, "highest_NQR_line_MHz": 51.1}, "Pd2": {"Vzz_1e21_V_per_m2": 10.2, "asymmetry": 0.44, "isotope": "105Pd", "quadrupole_coupling_size_MHz": 163, "highest_NQR_line_MHz": 47.1}}}, "ground_state": {"method": "r²SCAN", "program": "our DFT code", "energy_above_hull_meV_per_atom": 24, "magnetic_order": "none"}, "notes_on_the_results": {"notes": ["The gradient at Pd1 and Pd2 is what is left of large parts that cancel. In our repeats of gradients over 0.3 × 10²¹ V/m² that passed our other checks, our DFT code's and VASP's sizes differed by over a quarter at 3 of 36 sites of Pd and 12 of 55 of Pt.", "At Y1, Y2, Y3, Pd1 and Pd2, a coarser mesh of k-points may change the gradient by up to a quarter, or by 0.04 × 10²¹ V/m² where it is small."]}, "run_times": {"this_property": ["Our DFT code, r²SCAN single point with electric field gradients, 2 runs (12 atoms): 19 s (280 k-points) and 33 s (630 k-points) on 16 vCPUs (AMD EPYC)."]}}